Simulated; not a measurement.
{"formula": "Fe5O7", "space_group": "Cm", "property": "orbital make-up of the electronic states", "method": {"name": "r²SCAN+U (U = 2.5 eV on Fe), with Löwdin's projections of the states", "program": "our DFT code", "known_error": "In our tests on eleven compounds of Cr to Ni, VASP's U, which acts on other orbitals than our DFT code's, gave the d states 1 to 9 points more of the valence edge, in one made the lowest empty state another band's, and moved the d states' centre up by up to 0.4 eV and the anion's p down by up to 0.6 in the five where those were compared, while another choice of orbitals often changes a share by 10 to 60% of itself."}, "notes": ["Our DFT code projects the states on free atoms' orbitals, made orthogonal by Löwdin's method, and our own script averages over energy, so counts and shares are approximate.", "A shell's centre is the mean energy of the middle 80% of its filled states, over all its element's atoms, and its marks are the means around their 10% and 90% points. Its count includes its share of the bonds, so a formally empty shell has one too.", "What a shell has below the lowest energy that is counted, as in the 2s bands of N, O and F, is left out, so its count can be short.", "Energies are from the valence-band top, and states are counted down to −12 eV. A shell may have gaps between its marks, so its centre is a mean and needn't be a level. Weight in a distant band can pull a mark far out, and the centre too.", "The U lowers the filled states of the shell that it acts on and raises the empty ones, so these figures depend on its size.", "The shares of the highest filled and the lowest empty state are means over any states that are degenerate with them. Those within 0.3 eV can differ, since a flatter band nearby can outweigh that state.", "The rest of the states lies in shells that aren't named, such as most elements' outer s, or in no orbital, as between the atoms. Most metals' empty p shells aren't projected on, so their neighbours' counts and shares take in part of that weight.", "The remaining notes are on the crystal's structure and ground state.", "In our tests on oxides, the gap in r²SCAN with a U missed measured ones by 0.5 eV on average, and was about as often too wide as too narrow.", "r²SCAN+U can choose the wrong magnetic order, or give one to a crystal that really has none.", "With a U, an order of the d orbitals can distort a crystal far more than it really does."], "caution": "The crystal's structure or ground state is in some doubt; see the notes after the results.", "structure": {"cell": {"a": 9.618, "b": 2.882, "c": 8.766, "beta": 105.06}, "sites": [["Fe", "2a", 0, 0, 0], ["Fe", "2a", 0.1067, 0, 0.4028], ["Fe", "2a", 0.2171, 0, 0.826], ["Fe", "2a", 0.4116, 0, 0.5965], ["Fe", "2a", 0.8072, 0, 0.2221], ["O", "2a", 0.062, 0, 0.6267], ["O", "2a", 0.1435, 0, 0.1955], ["O", "2a", 0.369, 0, 0.0422], ["O", "2a", 0.4572, 0, 0.3697], ["O", "2a", 0.6069, 0, 0.9083], ["O", "2a", 0.7632, 0, 0.4692], ["O", "2a", 0.844, 0, 0.7705]], "relaxed_in": "r²SCAN+U (U = 2.5 eV on Fe)", "starting_structure": "a calculated one from the Materials Project"}, "values": {"filled_shells": {"Fe 3d": {"electrons_per_atom": 5.8, "centre_eV": -6.47, "lower_mark_eV": -8.5, "upper_mark_eV": -2.4}, "O 2p": {"electrons_per_atom": 5.2, "centre_eV": -4.38, "lower_mark_eV": -7.6, "upper_mark_eV": -2.0}}, "shares_within_0.3_eV_of_the_valence_band_top_percent": {"Fe 3d": 90, "O 2p": 9, "the rest": 1}, "shares_within_0.3_eV_of_the_conduction_band_bottom_percent": {"Fe 3d": 91, "O 2p": 7, "the rest": 2}, "shares_of_the_highest_filled_state_percent": {"Fe 3d": 91, "O 2p": 8, "the rest": 1}, "shares_of_the_lowest_empty_state_percent": {"Fe 3d": 93, "O 2p": 5, "the rest": 3}, "other_spins_edge_below_the_valence_band_top_eV": 0.91, "other_spins_edge_above_the_conduction_band_bottom_eV": 0.06, "top_and_bottom_have_opposite_spins": false}, "ground_state": {"method": "r²SCAN+U", "program": "our DFT code", "energy_above_hull_meV_per_atom": 126, "magnetic_order": "ferrimagnetic"}, "notes_on_the_results": {"notes": ["The remaining notes are on the crystal's structure and ground state.", "The crystal's relaxation began in space group C2/m with 12 atoms in the primitive cell, and didn't keep that symmetry.", "The electrons with a U may settle in several states, and this is the lowest that a search found in this cell."]}, "run_times": {"this_property": ["Our DFT code, r²SCAN+U single point with density of states (12 atoms, 484 k-points, 2,800-point k-mesh for the density of states, spin-polarised): 90 s on 16 vCPUs (AMD EPYC)."]}}